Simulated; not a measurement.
{"formula": "RuSi0.5Al0.5", "space_group": "Pm-3m", "property": "random alloy", "of": {"alloy": "RuSi1-xAlx", "x": 0.5}, "method": {"name": "r²SCAN on a special quasirandom cell of 60 atoms, at 0 K and without the entropy of mixing", "program": "The DFT code, and icet 4.0 for the arrangement", "known_error": "We have no test on such alloys, and in our tests on eight alloys of two metals, the mixing energy missed the measured or fitted one by 17 meV per atom on average, and by 48 in Cu–Au."}, "notes": ["Neither end member was found to have moments, and the cell was calculated without spin.", "The distances are means over each shared site's 8 nearest atoms.", "The formation energy is relative to hcp Ru, fcc Al and diamond Si."], "caution": "Some of these results are doubtful; see the notes after them.", "values": {"mixing_energy_meV_per_atom": -80.2, "interaction_parameter_eV_per_shared_site": -0.642, "formation_energy_eV_per_atom": -0.761, "density_g_per_cm3": 8.41, "volume_Å3_per_atom": 12.7, "volume_above_vegards_law_percent": -0.8, "mean_nearest_neighbour_distances_Å": {"Ru–Si": 2.52, "Ru–Al": 2.57}}, "structure": {"cell": {"a": 2.94}, "sites": [["Ru", "1a", 0, 0, 0], [{"Si": 0.5, "Al": 0.5}, "1b", 0.5, 0.5, 0.5]], "relaxed_in": "r²SCAN", "starting_structure": "one between the relaxed RuSi and RuAl, both begun in the structure of RuSi, which is a calculated one from the Materials Project"}, "ground_state": {"method": "r²SCAN", "program": "dft", "energy_above_hull_meV_per_atom": 0}, "notes_on_the_results": {"notes": ["Among measured and predicted phases the hull is of Ru2AlSi (P4/mmm), and lies 83 meV per atom below the end members in this structure, from which the mixing energy is taken.", "The mixing energy takes the end members on the cell's own k-points, and would be −80.6 meV per atom with them on their usual meshes. In our tests on small cells of metals, the k-points left errors of up to 4 meV per atom in the mixing energy.", "The structure is the supercell's average, in RuSi's symmetry, and the atoms lie up to 0.14 Å from its sites. A learned potential took the relaxation's first steps, and DFT finished it.", "Another structure of this formula, one from OQMD in space group P4/mmm, lies 3 meV per atom below the crystal, which counts as a tie, and has nearly the same volume."]}, "run_times": {"this_property": ["r²SCAN single point, 14 runs: from 3 s (2 atoms, 500 k-points, spin-polarised) to 27 s (2 atoms, 4,200 k-points) on 4 vCPUs (AMD EPYC), summing to 1.7 min.", "r²SCAN single point (60 atoms, 140 k-points): 3.2 min on 16 vCPUs (AMD EPYC).", "r²SCAN relaxation, 4 runs (2 atoms, 4 steps): from 5 s (3,456 k-points) to 8 s (8,788 k-points) on 4 vCPUs (AMD EPYC), summing to 24 s.", "r²SCAN relaxation (60 atoms, 60 k-points, 4 steps): 2.5 min on 16 vCPUs (AMD EPYC).", "r²SCAN single point with band energies, 2 runs (2 atoms, bands at 288 k-points): 5 s (2,048 k-points) and 6 s (13×13×13 k-mesh) on 4 vCPUs (AMD EPYC).", "The learned potential PET-MAD, first guess at the structure, which DFT may not use (2 atoms): 13 s on 4 vCPUs (AMD EPYC).", "The learned potential PET-MAD, relaxations of the shaken end members, with the choice of their supercell (60 atoms): 31 s on 4 vCPUs (AMD EPYC).", "icet and the learned potential PET-MAD, search for a special quasirandom structure, and its relaxation to start DFT from (60 atoms): 20 s on 4 vCPUs (AMD EPYC).", "Together these used 1.7 vCPU-hours.", "Its runs, timed or not, include those on its pure end members."]}}